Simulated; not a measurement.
{"formula": "Ca3Ge0.095Sn0.905O", "space_group": "Pm-3m", "property": "random alloy", "of": {"alloy": "Ca3Ge1-xSnxO", "x": 0.905}, "method": {"name": "r²SCAN on a special quasirandom cell of 105 atoms, at 0 K and without the entropy of mixing; the gap is HSE06's without spin–orbit coupling, self-consistent on one k-point, plus what a dense mesh adds in the end members, and with degenerate band edges averaged", "program": "The DFT code, and icet 4.0 for the arrangement", "known_error": "In our tests on 27 semiconductors to which it gave under 1 eV, HSE06 missed the measured gap by 0.2 eV on average."}, "notes": ["In our tests two codes' mixing energies differed by up to 1.3 meV per atom, which here would be 0.08 eV in the interaction parameter.", "The cell holds only 2 Ge atoms, so it is a rough stand-in for a random alloy, above all for the bowing.", "The distances are means over each shared site's 12 nearest atoms."], "caution": "Some of these results are doubtful; see the notes after them.", "structure": {"cell": {"a": 4.806}, "sites": [["Ca", "3c", 0, 0.5, 0.5], [{"Ge": 0.095, "Sn": 0.905}, "1a", 0, 0, 0], ["O", "1b", 0.5, 0.5, 0.5]], "relaxed_in": "r²SCAN", "starting_structure": "one between the relaxed Ca3GeO and Ca3SnO, both begun in the structure of Ca3GeO, which is a calculated one from the Materials Project"}, "values": {"band_gap_eV": 0.38, "band_gap_with_spin_orbit_eV": null, "gap_type": "direct", "valence_top_at": "Γ", "conduction_bottom_at": "Γ", "bowing_at_this_x_eV": 0.02, "end_members_gaps_in_this_structure_eV": {"Ca3GeO": 0.48, "Ca3SnO": 0.37}, "mixing_energy_meV_per_atom": 1.0, "interaction_parameter_eV_per_shared_site": 0.058, "formation_energy_eV_per_atom": -1.8, "density_g_per_cm3": 3.75, "volume_Å3_per_atom": 22.2, "volume_above_vegards_law_percent": 0.0, "mean_nearest_neighbour_distances_Å": {"Ca–Ge": 3.37, "Ca–Sn": 3.4}}, "ground_state": {"method": "r²SCAN", "program": "dft", "energy_above_hull_meV_per_atom": 1}, "notes_on_the_results": {"notes": ["The gap with spin–orbit coupling has no value, since the coupling may have inverted r²SCAN's bands, whose gap is 0.15 eV without it. Taken as it stands, the coupling's change of −0.12 eV would give 0.26 eV.", "By a learned potential, Ca3GeO would distort in this structure and gain 2 meV per atom. Its energy and volume leave that out, while the alloy's cell was free to distort, so the mixing energy may be too low, and the departure from Vegard's law may be the distortion's.", "The structure is the supercell's average, in Ca3GeO's symmetry, and the atoms lie up to 0.04 Å from its sites. A learned potential took the relaxation's first steps, and DFT finished it.", "The formation energy is relative to fcc Ca, diamond Ge, grey Sn and O₂ molecules."]}, "run_times": {"this_property": ["r²SCAN single point, 4 runs (5 atoms): from 4 s (108 k-points, light settings) to 6 s (500 k-points) on 4 vCPUs (AMD EPYC), summing to 21 s.", "r²SCAN relaxation (5 atoms, 256 k-points, 3 steps): 6 s on 4 vCPUs (AMD EPYC).", "r²SCAN single point with band energies, 4 runs (5 atoms, 256 k-points): from 5 s (bands at 2 k-points) to 8 s (bands at 55 k-points) on 4 vCPUs (AMD EPYC), summing to 23 s.", "The learned potential PET-MAD, first guess at the structure, which DFT may not use (5 atoms): 12 s on 4 vCPUs (AMD EPYC).", "r²SCAN single point, 6 runs (5 atoms): from 5 s (5×5×5 k-mesh, light settings) to 11 s (168 k-points) on 4 vCPUs (Intel Xeon), summing to 45 s.", "r²SCAN relaxation (5 atoms, 256 k-points, 4 steps): 8 s on 4 vCPUs (Intel Xeon).", "r²SCAN relaxation (105 atoms, 2×2×2 k-mesh, 3 steps): 1.8 min on 16 vCPUs (Intel Xeon).", "r²SCAN single point with band energies, 6 runs (5 atoms): from 4 s (256 k-points, bands at 3 k-points) to 11 s (256 k-points, bands at 72 k-points) on 4 vCPUs (Intel Xeon), summing to 39 s.", "r²SCAN single point with band energies (105 atoms, 1 k-point, bands at 1 k-point): 39 s on 16 vCPUs (Intel Xeon).", "The learned potential PET-MAD, relaxations of the shaken end members, with the choice of their supercell (105 atoms): 1.9 min on 4 vCPUs (Intel Xeon).", "HSE06 single point with band energies, 4 runs (5 atoms, bands at 1 k-point): from 5 s to 16 s (both of those: 128 k-points) on 16 vCPUs (AMD EPYC), summing to 35 s.", "icet and the learned potential PET-MAD, search for a special quasirandom structure, and its relaxation to start DFT from (105 atoms): 27 s on 4 vCPUs (Intel Xeon).", "r²SCAN+SOC single point with band energies, 2 runs (5 atoms, 21 k-points, bands at 1 k-point): 7 to 11 s each on 4 vCPUs (Intel Xeon).", "r²SCAN+SOC single point with band energies (105 atoms, 1 k-point, bands at 1 k-point): 2.6 min on 16 vCPUs (Intel Xeon).", "HSE06 single point with unfolded bands (105 atoms, 1 k-point, bands at 1 k-point): 25 min on 32 vCPUs (Intel Xeon).", "Together these used 15 vCPU-hours.", "Its runs, timed or not, include those on its pure end members."]}}